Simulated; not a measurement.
{"formula": "SmTe", "space_group": "Fm-3m", "property": "relaxed structure and ground state", "method": {"name": "PBEsol", "program": "dft", "in_general": "The crystal is relaxed with density functional theory in a plane-wave PAW code, using PBEsol, a GGA functional, with spin. DFT starts from a learned potential's guess (PET-MAD or PET-OMat) where that lies near the starting structure, and from the starting structure too where the guess goes far. A few collinear magnetic orders are tried wherever a moment survives, and the relaxation keeps the starting symmetry unless such an order lowers it. All this is at 0 K, for perfectly ordered crystals, without zero-point energy, spin–orbit coupling, a Hubbard U or long-range dispersion forces.", "caveats": ["The formation energy may be measured from another state of elemental Sm than the real one, which is trivalent (Temmerman et al., arXiv:cond-mat/0610263). With 4f in the valence, our tests mostly made that metal partly or wholly divalent.", "Sm's 4f electrons are in the valence, without spin–orbit coupling or multiplets, so its moment is a spin moment alone. The real Sm²⁺ ion has no moment in its ground state, since its orbital moment cancels its spin. So the magnetic order here isn't real, though in our tests with r²SCAN+U it moved the gap by 0.5 eV.", "The ground state's runs didn't search the filling of the open d or f shell, so a state of lower energy, perhaps with a gap, may have been missed.", "Its ground states have the 4f electrons of Sm in the valence, without multiplets, so a moment is a spin moment alone. The real Sm²⁺ ion has no moment in its ground state, since its orbital moment cancels its spin. So the magnetic order here isn't real, though in our tests with r²SCAN+U it moved the gap by 0.5 eV."]}, "notes": ["Sm's 4f electrons are in the valence, without spin–orbit coupling or multiplets, so its moment is a spin moment alone. The real Sm²⁺ ion has no moment in its ground state, since its orbital moment cancels its spin. So the magnetic order here isn't real, though in our tests with r²SCAN+U it moved the gap by 0.5 eV.", "The formation energy may be measured from another state of elemental Sm than the real one, which is trivalent (Temmerman et al., arXiv:cond-mat/0610263). With 4f in the valence, our tests mostly made that metal partly or wholly divalent."], "structure": {"cell": {"a": 6.352}, "sites": [["Sm", "4a", 0, 0, 0], ["Te", "4b", 0.5, 0.5, 0.5]], "relaxed_in": "PBEsol", "starting_structure": "a measured one from the Crystallography Open Database", "before_relaxation": {"space_group": "Fm-3m", "cell": {"a": 6.58}, "sites": [["Sm", "4a", 0, 0, 0], ["Te", "4b", 0.5, 0.5, 0.5]]}}, "values": {"volume_Å3_per_atom": 32.03, "density_g_per_cm3": 7.2, "formation_energy_eV_per_atom": -1.666, "band_gap_eV": 0.0, "magnetic_order": "ferromagnetic", "net_spin_moment_μB_per_formula_unit": 5.94, "largest_atomic_spin_moment_μB": 5.73}, "measured": ["Measured at an unlisted temperature: a = 6.580 Å (Miller et al., Proceedings of the Conference of Rare Earth Research, 2nd, Colorado, page 233, 1962; COD 1541234). The relaxed volume is 10.0% smaller."], "notes_on_the_results": {"notes": ["Relaxed SmTe: space group Fm-3m, 2 atoms in the primitive cell, 32.03 Å³ per atom, 7.20 g/cm³", "Neighbours: Sm has 6 Te at 3.18 Å [SmTe₆ octahedron]. Te has 6 Sm at 3.18 Å.", "DFT ends in this structure both from the starting structure and from a learned potential's guess.", "Formation energy: −1.666 eV per atom, from rhombohedral Sm (space group R-3m, ferromagnetic in PBEsol) and trigonal Te (space group P3_121).", "Magnetism: ferromagnetic, with a net moment of 5.94 μB per formula unit (μ₀M = 1.080 T). The pairs that Te bridges at over 140° are Sm–Te–Sm at 6.35 Å (180°). The moments within atomic spheres, whose radii are about 0.4 of each atom's shortest bond and so grow with it, are Sm 5.73, Te −0.06 μB.", "This is the lowest state found from 13 collinear starts. On the structure relaxed from parallel spins, rougher runs with fewer k-points give the states these energies in meV per Sm, by the share of Sm–Sm pairs that are opposed: parallel, 0; 1/4 at 4.49 Å and half at 6.35 Å, +10.5; half at 4.49 Å and all at 6.35 Å, +25; 2/3 at 4.49 Å and none at 6.35 Å, +39. With each relaxed and with the full k-points, the best other state of short period lies 24 meV per Sm higher. An order that turns over less often, as with two layers up and two down, or unevenly, as with one spin in four, lies closer to parallel spins, at +9.5 meV per Sm with the full k-points, but isn't counted as the best other state. The list leaves out further states, from +47 up.", "Band gap (PBEsol): none, so it is a metal. The density of states at the Fermi level, averaged over about 0.1 eV, is 5.94 per eV per atom. Its spin polarisation is 98%, in favour of the majority spin."]}, "run_times": {"this_calculation": ["The learned potential PET-OMat, first guess at the structure, which DFT may not use (2 atoms): 9 s on 4 vCPUs (AMD EPYC).", "PBEsol single point, 16 runs (spin-polarised): from 1 s (2 atoms, 6×6×6 k-mesh) to 44 s (8 atoms, 256 k-points, light settings) on 4 vCPUs (AMD EPYC), summing to 1.8 min.", "PBEsol single point (8 atoms, 1,024 k-points, spin-polarised): 15 s on 16 vCPUs (AMD EPYC).", "PBEsol relaxation, 5 runs (spin-polarised): from 5 s (2 atoms, 8×8×8 k-mesh, 3 steps) to 29 s (2 atoms, 16×16×16 k-mesh, 4 steps) on 4 vCPUs (AMD EPYC), summing to 85 s.", "PBEsol relaxation, 2 runs (spin-polarised): 22 s (4 atoms, 2,048 k-points, 3 steps) and 43 s (8 atoms, 169 k-points, 4 steps) on 16 vCPUs (Intel Xeon).", "PBEsol single point with band energies (2 atoms, 16×16×16 k-mesh, bands at 132 k-points, spin-polarised): 20 s on 4 vCPUs (AMD EPYC).", "Together these used 36 vCPU-minutes."]}}